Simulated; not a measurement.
{"series": "Capture at the levels of In_Ga–Mg_Ga in β-Ga₂O₃", "what_changes": "the charge", "about": "These values are gathered from the members' own records, and the series may have further members that aren't given here. A pair of members is compared in the methods that have both. The methods disagree on it if two put it in opposite orders, each by more than any stated margin, and it's otherwise too close to tell if one is within that margin. Signs are counted likewise. A percentage is null where the mean size is within the margin. Agreement between methods doesn't show that they're right.", "quantities": [{"quantity": "the level above the valence band, in eV", "methods_and_checks": ["DFT, in supercells of 120 to 224 sites, with the screened hybrid HSE06, r²SCAN with 1/ε∞ of exact exchange (DD-r²SCAN), the middle-range hybrid HISS and plain r²SCAN. Each has its own band edges and its own curves, along the line between the two charges' minima. A small v is a vacancy. HSE06's levels passed their lab check, missing 55 measured ones, mostly in Si, Ge and GaN, by 0.13 eV on average (10% of the gap), while HISS's and r²SCAN's failed it. HSE06's differences within a host missed by 0.14 eV, nearly their own mean size, its only three in oxides were about 0.4 eV too shallow, and no gate oxide or silicon nitride was checked."], "members": [{"member": "(+1/0)", "note": "It lies on site 2 of Ga's 2 kinds (6 O at a mean 2.00 Å in the crystal) and site 2 of Ga's 2 kinds (6 O at a mean 2.00 Å in the crystal). Its own record has further notes.", "HSE06": 0.52, "DD-r²SCAN": 1.32, "HISS": 1.15}, {"member": "(0/-1)", "note": "It lies on site 2 of Ga's 2 kinds (6 O at a mean 2.00 Å in the crystal) and site 2 of Ga's 2 kinds (6 O at a mean 2.00 Å in the crystal).", "HSE06": 0.81, "DD-r²SCAN": 1.6, "HISS": 1.43, "r²SCAN": 0.22}], "agreement": {"margin": 0.03, "all methods": {"on_each_member's_sign": {"agree": 2, "disagree": 0}, "on_each_pair's_order": {"disagree": 0}}, "DD-r²SCAN against HSE06": {"on_each_member's_sign": {"agree": 2, "disagree": 0}, "on_each_pair's_order": {"disagree": 0}, "mean_difference": 0.795, "mean_absolute_difference_as_percent_of_the_mean_size": 119.5, "mean_absolute_difference_in_changes_between_members_as_percent_of_their_mean_size": 3.4}, "HISS against HSE06": {"on_each_member's_sign": {"agree": 2, "disagree": 0}, "on_each_pair's_order": {"disagree": 0}, "mean_difference": 0.625, "mean_absolute_difference_as_percent_of_the_mean_size": 94.0, "mean_absolute_difference_in_changes_between_members_as_percent_of_their_mean_size": 3.4}}}, {"quantity": "the mean of the two charges' relaxation energies, in eV", "methods_and_checks": ["DFT, in supercells of 120 to 224 sites, with the screened hybrid HSE06, r²SCAN with 1/ε∞ of exact exchange (DD-r²SCAN), the middle-range hybrid HISS and plain r²SCAN. Each has its own band edges and its own curves, along the line between the two charges' minima. A small v is a vacancy. These missed their lab check: 20 in HSE06, mostly in GaN, were too large by 0.17 eV on average (53% of their mean), as an offset and not a factor, though changes within a host were good to 28%."], "members": [{"member": "(+1/0)", "note": "It lies on site 2 of Ga's 2 kinds (6 O at a mean 2.00 Å in the crystal) and site 2 of Ga's 2 kinds (6 O at a mean 2.00 Å in the crystal). Its own record has further notes. HSE06's rests on an extended curve.", "HSE06": 1.11, "DD-r²SCAN": 1.36, "HISS": 1.45}, {"member": "(0/-1)", "note": "It lies on site 2 of Ga's 2 kinds (6 O at a mean 2.00 Å in the crystal) and site 2 of Ga's 2 kinds (6 O at a mean 2.00 Å in the crystal). HSE06's and r²SCAN's rest on an extended curve.", "HSE06": 1.12, "DD-r²SCAN": 1.34, "HISS": 1.44, "r²SCAN": 0.42}], "agreement": {"margin": 0.03, "all methods": {"on_each_member's_sign": {"agree": 2, "disagree": 0}, "on_each_pair's_order": {"agree": 0, "disagree": 0}}, "DD-r²SCAN against HSE06": {"on_each_member's_sign": {"agree": 2, "disagree": 0}, "on_each_pair's_order": {"agree": 0, "disagree": 0}, "mean_difference": 0.235, "mean_absolute_difference_as_percent_of_the_mean_size": 21.1, "mean_absolute_difference_in_changes_between_members_as_percent_of_their_mean_size": null}, "HISS against HSE06": {"on_each_member's_sign": {"agree": 2, "disagree": 0}, "on_each_pair's_order": {"agree": 0, "disagree": 0}, "mean_difference": 0.33, "mean_absolute_difference_as_percent_of_the_mean_size": 29.6, "mean_absolute_difference_in_changes_between_members_as_percent_of_their_mean_size": null}}}, {"quantity": "the classical barrier to capturing an electron, in eV, where the level is in the gap and the curves give one under 2.5", "methods_and_checks": ["DFT, in supercells of 120 to 224 sites, with the screened hybrid HSE06, r²SCAN with 1/ε∞ of exact exchange (DD-r²SCAN), the middle-range hybrid HISS and plain r²SCAN. Each has its own band edges and its own curves, along the line between the two charges' minima. A small v is a vacancy. These missed their lab check: half of 16 in HSE06 were 0.12 to 2.3 eV where the measured activation energy is under 0.09, so a high one doesn't show that the real capture is slow."], "members": [{"member": "(+1/0)", "note": "It lies on site 2 of Ga's 2 kinds (6 O at a mean 2.00 Å in the crystal) and site 2 of Ga's 2 kinds (6 O at a mean 2.00 Å in the crystal). Its own record has further notes. HSE06's, DD-r²SCAN's and HISS's rest on an extended curve."}, {"member": "(0/-1)", "note": "It lies on site 2 of Ga's 2 kinds (6 O at a mean 2.00 Å in the crystal) and site 2 of Ga's 2 kinds (6 O at a mean 2.00 Å in the crystal). r²SCAN's rests on an extended curve."}]}, {"quantity": "the classical barrier to capturing a hole, in eV, where the level is in the gap and the curves give one under 2.5", "methods_and_checks": ["DFT, in supercells of 120 to 224 sites, with the screened hybrid HSE06, r²SCAN with 1/ε∞ of exact exchange (DD-r²SCAN), the middle-range hybrid HISS and plain r²SCAN. Each has its own band edges and its own curves, along the line between the two charges' minima. A small v is a vacancy. These missed their lab check: half of 16 in HSE06 were 0.12 to 2.3 eV where the measured activation energy is under 0.09, so a high one doesn't show that the real capture is slow."], "members": [{"member": "(+1/0)", "note": "It lies on site 2 of Ga's 2 kinds (6 O at a mean 2.00 Å in the crystal) and site 2 of Ga's 2 kinds (6 O at a mean 2.00 Å in the crystal). Its own record has further notes. HSE06's and DD-r²SCAN's rest on an extended curve.", "HSE06": 0.07, "DD-r²SCAN": 0.0, "HISS": 0.01}, {"member": "(0/-1)", "note": "It lies on site 2 of Ga's 2 kinds (6 O at a mean 2.00 Å in the crystal) and site 2 of Ga's 2 kinds (6 O at a mean 2.00 Å in the crystal). HSE06's, DD-r²SCAN's, HISS's and r²SCAN's rest on an extended curve.", "HSE06": 0.0, "DD-r²SCAN": 0.02, "HISS": 0.0, "r²SCAN": 0.02}], "agreement": {"margin": 0.03, "all methods": {"on_each_member's_sign": {"agree": 0, "disagree": 0, "too_close_to_tell": 2}, "on_each_pair's_order": {"agree": 0, "disagree": 0}}, "DD-r²SCAN against HSE06": {"on_each_member's_sign": {"agree": 0, "disagree": 0, "too_close_to_tell": 2}, "on_each_pair's_order": {"agree": 0, "disagree": 0}, "mean_difference": -0.025, "mean_absolute_difference_as_percent_of_the_mean_size": 128.6, "mean_absolute_difference_in_changes_between_members_as_percent_of_their_mean_size": 128.6}, "HISS against HSE06": {"on_each_member's_sign": {"agree": 0, "disagree": 0, "too_close_to_tell": 2}, "on_each_pair's_order": {"agree": 0, "disagree": 0}, "mean_difference": -0.03, "mean_absolute_difference_as_percent_of_the_mean_size": 85.7, "mean_absolute_difference_in_changes_between_members_as_percent_of_their_mean_size": 85.7}}}]}